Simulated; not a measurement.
{"formula": "Pb5Ga3F19", "space_group": "I4cm", "property": "spin–orbit splittings at the band edges", "method": {"name": "r²SCAN with spin–orbit coupling", "program": "dft", "known_error": "In our tests on 11 semiconductors with no atom heavier than tellurium, r²SCAN's split-off energies were typically 5% under the measured ones (in Carrier and Wei, arXiv:cond-mat/0403409), while its gaps are usually too narrow, and its spin splittings have had only one test against measurement (Sakano et al., arXiv:1205.3005)."}, "notes": ["The bands, and so the gap, were made self-consistent with spin–orbit coupling, with no atom moved.", "Coordinates of k are in the reciprocal axes of the conventional cell.", "The remaining notes are on the crystal's structure and ground state.", "Without spin–orbit coupling, the gap in r²SCAN of a halide of Tl or Pb is typically about 10% too narrow.", "With spin–orbit coupling a gap in r²SCAN is usually too narrow, so it needn't be nearer the real one than the gap without."], "caution": "The crystal's structure or ground state is in some doubt; see the notes after the results.", "values": {"r²SCAN_gap_without_the_coupling_eV": 5.35, "r²SCAN_gap_with_the_coupling_eV": 4.92, "valence_top_at": "zone-boundary point k = (0.5, 0.5, 0)", "conduction_bottom_at": "near k = (0.1, 0.08, 0.44)", "valence_spin_splitting_meV": 0, "valence_spin_splitting_coefficient_α_eV_Å": "under 0.05", "conduction_spin_splitting_meV": 18}, "structure": {"cell": {"a": 14.256, "c": 7.688}, "sites": [["Pb", "4b", 0.5, 0, 0], ["Pb", "16d", 0.0742, 0.2237, 0.1002], ["Ga", "4a", 0, 0, 0.4361], ["Ga", "8c", 0.1601, 0.6601, 0.1503], ["F", "4a", 0, 0, 0.1902], ["F", "8c", 0.0748, 0.5748, 0.2502], ["F", "8c", 0.1185, 0.6185, 0.6112], ["F", "8c", 0.2459, 0.7459, 0.0623], ["F", "16d", 0.054, 0.1195, 0.4466], ["F", "16d", 0.0612, 0.3101, 0.4907], ["F", "16d", 0.1099, 0.2453, 0.7996]], "relaxed_in": "r²SCAN", "starting_structure": "a calculated one from the Materials Project"}, "ground_state": {"method": "r²SCAN", "program": "dft", "energy_above_hull_meV_per_atom": 0, "magnetic_order": "none"}, "notes_on_the_results": {"notes": ["Without the coupling, neither edge is a threefold level that lies clear of the other bands, so no split-off energy is given.", "Spins at the valence edge: the band's two branches lie within 1 meV of each other. Near the zone-boundary point k = (0.5, 0.5, 0) they have no splitting that is linear in k, or one with a coefficient under 0.05 eV Å. The fit gives about 0.006, which is too small to be resolved here.", "Spins at the conduction edge: the band's two branches lie 18 meV apart. The edge lies 0.185 Å⁻¹ from the zone-boundary point k = (0.5, 0, 0.5), where time reversal makes them meet, and 52 meV lower than the band there. That is more than the splitting, so the edge has been moved by something else, and no linear coefficient describes it. Close to that point the band's branches part by 2αk, with α of 0.46 eV Å roughly along [1 0 1], 0.25 along [1 0 −3], and next to nothing at right angles to both, which doesn't count as the edge's.", "The remaining notes are on the crystal's structure and ground state.", "The ground state's band edges weren't searched for again with spin–orbit coupling, so its gap with that may be too wide."]}, "run_times": {"this_property": ["r²SCAN+SOC single point with band energies (54 atoms, 3×3×3 k-mesh, with a search for the band edges over many further k-points): 9.7 min on 16 vCPUs (Intel Xeon)."]}}